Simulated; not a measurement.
{"material": "amorphous Co₆₄Zr₁₇B₁₂Fe₇", "nominal_atomic_percent": {"B": 12.0, "Co": 64.0, "Fe": 7.0, "Zr": 17.0}, "how_its_cells_were_made": "The learned potential PET-OMat-S 1.0 cooled 4 melts of about 100 atoms (starting temperature 2900 to 3600 K) at 80 to 98 K/ps, with its pressure corrected to DFT's, to 45% of their starting temperature, and then to 300 K in a few ps. VASP, in r²SCAN at one k-point, with collinear spin from a ferromagnetic start, then relaxed each glass's atoms and volume at 0 K. So fast a quench leaves more disorder than a real glass has, and the composition may really crystallise or unmix.", "cell": "Number 4 of 4. One cell's values scatter about the glass's.", "atoms_in_the_cell": {"B": 12, "Co": 64, "Fe": 7, "Zr": 17}, "structure": {"method": "A learned potential's quench, relaxed in r²SCAN by VASP.", "cubic_cell_side_angstrom": 10.674, "positions_angstrom": {"B": [[8.1, 6.5, 10.28], [0.81, 7.52, 9.17], [4.13, 0.99, 9.36], [2.42, 7.54, 5.75], [3.8, 0.27, 7.79], [6.42, 6.31, 9.83], [4.3, 3.16, 3.23], [6.77, 7.71, 5.99], [1.22, 5.23, 1.18], [1.15, 2.19, 8.97], [1.58, 8.69, 2.94], [8.73, 2.96, 8.93]], "Co": [[3.67, 6.13, 6.38], [2.53, 4.11, 2.57], [0.22, 3.44, 1.49], [9.6, 10.65, 6.21], [4.69, 7.04, 8.87], [1.19, 9.13, 5.76], [6.44, 10.13, 2.03], [5.45, 2.63, 8.74], [4.0, 2.78, 10.61], [5.26, 4.75, 10.0], [7.12, 9.75, 6.39], [5.3, 1.79, 2.23], [9.91, 1.72, 7.87], [5.39, 0.64, 0.17], [0.45, 5.36, 2.98], [0.94, 7.2, 4.25], [7.65, 1.34, 1.4], [7.75, 3.98, 5.11], [3.0, 2.44, 4.59], [2.35, 7.87, 7.91], [9.6, 6.25, 8.93], [9.48, 2.46, 5.26], [0.74, 3.24, 3.95], [4.86, 1.44, 6.61], [0.83, 10.04, 1.51], [7.51, 1.59, 9.57], [5.15, 7.21, 4.8], [8.74, 9.7, 2.03], [5.93, 0.03, 8.5], [10.29, 8.53, 7.96], [1.98, 10.59, 3.71], [4.8, 4.37, 1.71], [8.23, 10.48, 4.37], [1.02, 7.38, 1.43], [8.41, 6.15, 6.85], [6.15, 6.21, 2.85], [7.56, 10.11, 10.53], [7.49, 1.79, 3.72], [5.63, 2.73, 4.79], [9.7, 5.54, 0.66], [10.46, 9.4, 3.66], [4.6, 4.84, 4.34], [0.69, 0.96, 5.22], [1.36, 9.27, 10.06], [5.48, 8.83, 10.48], [7.14, 5.24, 0.97], [2.28, 0.88, 10.24], [10.46, 3.89, 9.24], [7.09, 8.52, 3.96], [9.03, 3.94, 2.98], [6.68, 3.88, 2.95], [6.34, 3.01, 0.41], [9.93, 5.05, 5.02], [1.04, 5.77, 9.94], [3.09, 5.28, 0.49], [5.18, 8.31, 2.63], [1.73, 3.33, 10.54], [3.67, 9.62, 9.32], [9.15, 4.02, 7.19], [3.19, 8.74, 4.33], [7.35, 6.13, 4.77], [3.01, 2.15, 8.25], [7.73, 4.65, 9.28], [2.94, 0.29, 5.89]], "Fe": [[8.7, 3.31, 0.59], [8.68, 10.35, 8.38], [2.84, 7.46, 10.27], [2.16, 4.96, 4.92], [4.99, 6.71, 0.75], [3.98, 3.57, 6.41], [7.2, 7.85, 1.07]], "Zr": [[10.03, 1.3, 2.86], [7.37, 1.81, 6.81], [2.47, 1.7, 1.97], [6.02, 5.29, 7.22], [1.08, 3.1, 6.64], [9.67, 8.41, 10.63], [4.57, 8.82, 6.82], [3.15, 6.61, 2.84], [7.32, 8.07, 8.48], [5.13, 0.08, 4.25], [3.44, 9.6, 1.42], [9.25, 8.16, 5.63], [9.04, 6.86, 2.83], [1.26, 10.61, 7.89], [10.18, 1.05, 10.45], [3.05, 4.83, 8.6], [0.61, 6.2, 6.96]]}}, "density": {"method": "The volume that VASP's r²SCAN gave after the learned potential's quench.", "known_error": "Against 31 measured amorphous metals it was 3% high on average, and its root-mean-square error in a change was 9%.", "g_per_cm3": 7.98}}